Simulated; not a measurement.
{"formula": "ReSi", "space_group": "P2_13", "property": "relaxed structure and ground state", "method": {"name": "rVV10", "program": "VASP 6.6.1", "in_general": "The crystal is relaxed with density functional theory in VASP, a plane-wave PAW code, using rVV10, a nonlocal van der Waals functional, with spin. DFT starts from a learned potential's guess (PET-MAD or PET-OMat) where that lies near the starting structure, and from the starting structure too where the guess goes far. A few collinear magnetic orders are tried wherever a moment survives, and the relaxation keeps the starting symmetry unless such an order lowers it. All this is at 0 K, for perfectly ordered crystals, without zero-point energy, spin–orbit coupling or a Hubbard U. VASP gives the energies, forces and stresses, and our own optimiser moves the atoms and the cell, with the stress corrected for the finite cutoff."}, "structure": {"cell": {"a": 4.832}, "sites": [["Re", "4a", 0.1159, 0.1159, 0.1159], ["Si", "4a", 0.4055, 0.4055, 0.4055]], "relaxed_in": "rVV10", "starting_structure": "a measured one from the Crystallography Open Database", "before_relaxation": {"space_group": "P2_13", "cell": {"a": 4.775}, "sites": [["Re", "4a", 0.11, 0.11, 0.11], ["Si", "4a", 0.41, 0.41, 0.41]]}}, "values": {"volume_Å3_per_atom": 14.1, "density_g_per_cm3": 12.62, "formation_energy_eV_per_atom": -0.167, "band_gap_eV": 0.0, "magnetic_order": "none"}, "measured": ["Measured at an unlisted temperature: a = 4.775 Å (McNees and Searcy, Journal of the American Chemical Society 77, 5290, 1955; COD 4124670). The relaxed volume is 3.6% larger. In the measured cell, the relaxed fractional coordinates put every atom within 0.05 Å of its measured place."], "notes_on_the_results": {"notes": ["Relaxed ReSi: space group P2_13, 8 atoms in the primitive cell, 14.10 Å³ per atom, 12.62 g/cm³", "Neighbours: Re has 7 Si (1 at 2.42, 3 at 2.53 and 3 at 2.72 Å) and 6 Re at 2.96 Å. Si has 7 Re (1 at 2.42, 3 at 2.53 and 3 at 2.72 Å). The shortest Si–Si distance is 2.99 Å.", "Formation energy: −0.167 eV per atom, from hcp Re (space group P6_3/mmc) and Si (space group Fd-3m).", "Magnetism: no moments. No lower state came from starting with parallel spins.", "Band gap (rVV10): none, so it is a metal. The density of states at the Fermi level, averaged over about 0.1 eV, is 0.70 per eV per atom."]}, "run_times": {"this_calculation": ["VASP, rVV10 single point, 4 runs (8 atoms): from 22 s (250 k-points, light settings) to 45 s (432 k-points) on 16 vCPUs, summing to 2.2 min.", "The learned potential PET-OMat, finite-difference Hessian to precondition DFT's relaxation (8 atoms): 12 s on 4 vCPUs (Intel Xeon).", "VASP, rVV10 relaxation (8 atoms, 250 k-points, 3 steps): 99 s on 16 vCPUs (Intel Xeon).", "VASP, rVV10 single point with band energies (8 atoms, 432 k-points, bands at 69 k-points): 55 s on 16 vCPUs (Intel Xeon).", "Together these used 78 vCPU-minutes."]}}